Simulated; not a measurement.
{"material": "amorphous Al₀.₇Ta₀.₃O₁.₅₄N₀.₁₇ on GaN", "family": "amorphous insulators on GaN and silicon carbide", "design": {"channel": "GaN", "host": "Al", "guest": "Ta", "share": 0.3, "nitrogen": 0.1}, "what": "one periodic stack of amorphous Al₀.₇Ta₀.₃O₁.₅₄N₀.₁₇ and GaN(0001), with two interfaces", "formula": "Al31Ga120Ta13H18N128O76", "method": "Quenched from the melt with the learned potential PET-MAD, and partly relaxed in r²SCAN with the channel's inner planes held. The barriers use this stack's line-up, HSE06 edges for the channel, and dielectric-dependent PBE0 edges for the vibrating glass. The channel is two mirrored halves, whose backs are capped with hydrogen and face each other across a gap.", "check_against_measurements": {"summary": "Barriers for holes were compared with 18 photoemission values from three groups, mostly of simple oxides on GaN. A change of insulator within one group's values was 0.63 eV off, against 1.03 eV for predicting no change, but among the metal oxides alone it was hardly better than predicting no change. Barriers for electrons failed the same check (1.6 eV off, no better than no change), and oxynitrides, the interface's own dipole and the other properties are unchecked.", "properties": {"barrier for holes": {"bar": "missed, with an error in a change of 0.63 eV, where 0.5 was allowed and predicting no change gives 1.03", "least_change_taken_as_resolved": "0.65 eV"}}, "failed": {"barrier for electrons": "an error in a change of 1.63 eV, against a bar of 0.50 and 1.60 for predicting no change"}}, "known_limit": "Against 12 measured cases on GaN and SiC, ten of this method's conduction edges were within about 0.8 eV, as often high as low. MgO's was about 3 eV too low, and that of an oxide of Al and Ti 1.5 eV too high. So a change in the barrier for electrons between insulators was no better than predicting none.", "caveats": ["By our own rule, a cell is partly crystallised if its cations' strongest Bragg peak is over half a perfect crystal's. Glassy ones have 0.15 to 0.4 of it, and some lie between.", "The hybrid's gaps of these glasses can miss those of real films by about 2 eV either way. Silica's is 9.9 eV against a measured 8.9 (Afanas'ev and Stesmans, 2000), and MgO's barriers on GaN are 2.3 eV for holes and 0.1 for electrons, against a measured 1.2 and 2.8 (Supardan and colleagues, 2019)."], "against_photoemission": "This very pair wasn't compared. In the check's Al₂O₃ on GaN, the insulator's conduction edge over the channel's valence edge is 0.13 eV above the median of 3 series of measurements (whose values span 0.8 eV), and the barrier for holes is within 0.1 eV of the median of 2 series of measurements (whose values span 0.8 eV). Nitrogen moves the valence edge, and this design may miss by another amount.", "quench_ps": 13.8, "partly_crystallised": false, "strongest_bragg_peak_of_the_cations": 0.399, "barriers_ev": {"electrons": 2.046, "holes": 0.872}, "r2scan_gap_at_one_k_point_ev": 1.212, "largest_force_left_ev_angstrom": 0.107, "structure_from_learned_potential": {"lattice_angstrom": [[9.567, 5.524, 0.0], [-9.567, 5.524, 0.0], [0.0, 0.0, 46.221]], "sites_fractional": [["Ga", 0.995, 0.4946, 0.6047], ["Ga", 0.1632, 0.8311, 0.6082], ["Ga", 0.9983, 0.9998, 0.6079], ["Ga", 0.1669, 0.3404, 0.6052], ["Ga", 0.3302, 0.6699, 0.6037], ["Ga", 0.3347, 0.1714, 0.6075], ["Ga", 0.4984, 0.5013, 0.6029], ["Ga", 0.6621, 0.8312, 0.6084], ["Ga", 0.5002, 0.0044, 0.6075], ["Ga", 0.6675, 0.3338, 0.6064], ["Ga", 0.8306, 0.6651, 0.6054], ["Ga", 0.8389, 0.1626, 0.6071], ["N", 0.16, 0.6656, 0.593], ["N", 0.3276, 0.9997, 0.5943], ["N", 0.1651, 0.1675, 0.5942], ["N", 0.3315, 0.5043, 0.5903], ["N", 0.4996, 0.8387, 0.5926], ["N", 0.5013, 0.3328, 0.5922], ["N", 0.6679, 0.6688, 0.5923], ["N", 0.8306, 0.9937, 0.5935], ["N", 0.6729, 0.1689, 0.594], ["N", 0.8313, 0.4996, 0.5922], ["N", 0.9999, 0.8343, 0.5939], ["N", 0.9971, 0.3314, 0.5914], ["Ga", 0.1657, 0.6669, 0.5504], ["Ga", 0.3325, 0.9998, 0.5514], ["Ga", 0.1665, 0.1664, 0.5513], ["Ga", 0.3326, 0.5004, 0.5493], ["Ga", 0.501, 0.8348, 0.5507], ["Ga", 0.5002, 0.3327, 0.5502], ["Ga", 0.6673, 0.668, 0.5504], ["Ga", 0.8328, 0.9988, 0.5511], ["Ga", 0.668, 0.1669, 0.5513], ["Ga", 0.8327, 0.4997, 0.5502], ["Ga", 0.0006, 0.834, 0.5511], ["Ga", 0.9994, 0.3326, 0.55], ["N", 0.0, 0.5, 0.537], ["N", 0.1667, 0.8333, 0.537], ["N", 0.0, 0.0, 0.537], ["N", 0.1667, 0.3333, 0.537], ["N", 0.3333, 0.6667, 0.537], ["N", 0.3333, 0.1667, 0.537], ["N", 0.5, 0.5, 0.537], ["N", 0.6667, 0.8333, 0.537], ["N", 0.5, 0.0, 0.537], ["N", 0.6667, 0.3333, 0.537], ["N", 0.8333, 0.6667, 0.537], ["N", 0.8333, 0.1667, 0.537], ["Ga", 0.0, 0.5, 0.4946], ["Ga", 0.1667, 0.8333, 0.4946], ["Ga", 0.0, 0.0, 0.4946], ["Ga", 0.1667, 0.3333, 0.4946], ["Ga", 0.3333, 0.6667, 0.4946], ["Ga", 0.3333, 0.1667, 0.4946], ["Ga", 0.5, 0.5, 0.4946], ["Ga", 0.6667, 0.8333, 0.4946], ["Ga", 0.5, 0.0, 0.4946], ["Ga", 0.6667, 0.3333, 0.4946], ["Ga", 0.8333, 0.6667, 0.4946], ["Ga", 0.8333, 0.1667, 0.4946], ["N", 0.1667, 0.6667, 0.4808], ["N", 0.3333, 1.0, 0.4808], ["N", 0.1667, 0.1667, 0.4808], ["N", 0.3333, 0.5, 0.4808], ["N", 0.5, 0.8333, 0.4808], ["N", 0.5, 0.3333, 0.4808], ["N", 0.6667, 0.6667, 0.4808], ["N", 0.8333, 1.0, 0.4808], ["N", 0.6667, 0.1667, 0.4808], ["N", 0.8333, 0.5, 0.4808], ["N", 0.0, 0.8333, 0.4808], ["N", 1.0, 0.3333, 0.4808], ["Ga", 0.1667, 0.6667, 0.4385], ["Ga", 0.3333, 1.0, 0.4385], ["Ga", 0.1667, 0.1667, 0.4385], ["Ga", 0.3333, 0.5, 0.4385], ["Ga", 0.5, 0.8333, 0.4385], ["Ga", 0.5, 0.3333, 0.4385], ["Ga", 0.6667, 0.6667, 0.4385], ["Ga", 0.8333, 1.0, 0.4385], ["Ga", 0.6667, 0.1667, 0.4385], ["Ga", 0.8333, 0.5, 0.4385], ["Ga", 0.0, 0.8333, 0.4385], ["Ga", 1.0, 0.3333, 0.4385], ["N", 0.0, 0.5, 0.4246], ["N", 0.1667, 0.8333, 0.4246], ["N", 0.0, 0.0, 0.4246], ["N", 0.1667, 0.3333, 0.4246], ["N", 0.3333, 0.6667, 0.4246], ["N", 0.3333, 0.1667, 0.4246], ["N", 0.5, 0.5, 0.4246], ["N", 0.6667, 0.8333, 0.4246], ["N", 0.5, 0.0, 0.4246], ["N", 0.6667, 0.3333, 0.4246], ["N", 0.8333, 0.6667, 0.4246], ["N", 0.8333, 0.1667, 0.4246], ["Ga", 0.0, 0.5, 0.3823], ["Ga", 0.1667, 0.8333, 0.3823], ["Ga", 0.0, 0.0, 0.3823], ["Ga", 0.1667, 0.3333, 0.3823], ["Ga", 0.3333, 0.6667, 0.3823], ["Ga", 0.3333, 0.1667, 0.3823], ["Ga", 0.5, 0.5, 0.3823], ["Ga", 0.6667, 0.8333, 0.3823], ["Ga", 0.5, 0.0, 0.3823], ["Ga", 0.6667, 0.3333, 0.3823], ["Ga", 0.8333, 0.6667, 0.3823], ["Ga", 0.8333, 0.1667, 0.3823], ["N", 0.1667, 0.6667, 0.3684], ["N", 0.3333, 1.0, 0.3684], ["N", 0.1667, 0.1667, 0.3684], ["N", 0.3333, 0.5, 0.3684], ["N", 0.5, 0.8333, 0.3684], ["N", 0.5, 0.3333, 0.3684], ["N", 0.6667, 0.6667, 0.3684], ["N", 0.8333, 1.0, 0.3684], ["N", 0.6667, 0.1667, 0.3684], ["N", 0.8333, 0.5, 0.3684], ["N", 0.0, 0.8333, 0.3684], ["N", 1.0, 0.3333, 0.3684], ["H", 0.3333, 1.0, 0.3464], ["H", 0.1667, 0.1667, 0.3464], ["H", 0.3333, 0.5, 0.3464], ["H", 0.5, 0.8333, 0.3464], ["H", 0.6667, 0.6667, 0.3464], ["H", 0.6667, 0.1667, 0.3464], ["H", 0.8333, 0.5, 0.3464], ["H", 0.0, 0.8333, 0.3464], ["H", 1.0, 0.3333, 0.3464], ["Ga", 0.9974, 0.4986, 0.0026], ["Ga", 0.1693, 0.8319, 0.0041], ["Ga", 0.0062, 0.002, 0.9995], ["Ga", 0.1658, 0.3316, 0.9977], ["Ga", 0.3359, 0.6658, 0.0002], ["Ga", 0.3343, 0.1712, 0.9982], ["Ga", 0.5048, 0.5031, 0.9952], ["Ga", 0.6682, 0.8351, 0.0017], ["Ga", 0.5035, 0.9981, 0.9996], ["Ga", 0.668, 0.3352, 0.0003], ["Ga", 0.8323, 0.6675, 0.0032], ["Ga", 0.8385, 0.1698, 0.0004], ["N", 0.167, 0.6638, 0.015], ["N", 0.338, 0.0042, 0.0125], ["N", 0.1696, 0.1666, 0.0139], ["N", 0.3354, 0.4979, 0.0118], ["N", 0.5009, 0.8333, 0.015], ["N", 0.4998, 0.3343, 0.0128], ["N", 0.6645, 0.6673, 0.0146], ["N", 0.8396, 0.0023, 0.0134], ["N", 0.6676, 0.1666, 0.0137], ["N", 0.8301, 0.5009, 0.0156], ["N", 0.0035, 0.8354, 0.0151], ["N", 0.0028, 0.3336, 0.0146], ["Ga", 0.167, 0.6655, 0.0569], ["Ga", 0.3354, 0.0025, 0.0558], ["Ga", 0.1674, 0.167, 0.0557], ["Ga", 0.3341, 0.4989, 0.0547], ["Ga", 0.4999, 0.8333, 0.0566], ["Ga", 0.4998, 0.3342, 0.0552], ["Ga", 0.6648, 0.6656, 0.0563], ["Ga", 0.8347, 0.0005, 0.056], ["Ga", 0.6668, 0.1667, 0.0559], ["Ga", 0.8324, 0.4996, 0.0571], ["Ga", 0.0002, 0.8343, 0.0569], ["Ga", 0.001, 0.3328, 0.0563], ["N", 0.0, 0.5, 0.07], ["N", 0.1667, 0.8333, 0.07], ["N", 0.0, 0.0, 0.07], ["N", 0.1667, 0.3333, 0.07], ["N", 0.3333, 0.6667, 0.07], ["N", 0.3333, 0.1667, 0.07], ["N", 0.5, 0.5, 0.07], ["N", 0.6667, 0.8333, 0.07], ["N", 0.5, 0.0, 0.07], ["N", 0.6667, 0.3333, 0.07], ["N", 0.8333, 0.6667, 0.07], ["N", 0.8333, 0.1667, 0.07], ["Ga", 0.0, 0.5, 0.1124], ["Ga", 0.1667, 0.8333, 0.1124], ["Ga", 0.0, 0.0, 0.1124], ["Ga", 0.1667, 0.3333, 0.1124], ["Ga", 0.3333, 0.6667, 0.1124], ["Ga", 0.3333, 0.1667, 0.1124], ["Ga", 0.5, 0.5, 0.1124], ["Ga", 0.6667, 0.8333, 0.1124], ["Ga", 0.5, 0.0, 0.1124], ["Ga", 0.6667, 0.3333, 0.1124], ["Ga", 0.8333, 0.6667, 0.1124], ["Ga", 0.8333, 0.1667, 0.1124], ["N", 0.1667, 0.6667, 0.1262], ["N", 0.3333, 1.0, 0.1262], ["N", 0.1667, 0.1667, 0.1262], ["N", 0.3333, 0.5, 0.1262], ["N", 0.5, 0.8333, 0.1262], ["N", 0.5, 0.3333, 0.1262], ["N", 0.6667, 0.6667, 0.1262], ["N", 0.8333, 1.0, 0.1262], ["N", 0.6667, 0.1667, 0.1262], ["N", 0.8333, 0.5, 0.1262], ["N", 0.0, 0.8333, 0.1262], ["N", 1.0, 0.3333, 0.1262], ["Ga", 0.1667, 0.6667, 0.1686], ["Ga", 0.3333, 1.0, 0.1686], ["Ga", 0.1667, 0.1667, 0.1686], ["Ga", 0.3333, 0.5, 0.1686], ["Ga", 0.5, 0.8333, 0.1686], ["Ga", 0.5, 0.3333, 0.1686], ["Ga", 0.6667, 0.6667, 0.1686], ["Ga", 0.8333, 1.0, 0.1686], ["Ga", 0.6667, 0.1667, 0.1686], ["Ga", 0.8333, 0.5, 0.1686], ["Ga", 0.0, 0.8333, 0.1686], ["Ga", 1.0, 0.3333, 0.1686], ["N", 0.0, 0.5, 0.1824], ["N", 0.1667, 0.8333, 0.1824], ["N", 0.0, 0.0, 0.1824], ["N", 0.1667, 0.3333, 0.1824], ["N", 0.3333, 0.6667, 0.1824], ["N", 0.3333, 0.1667, 0.1824], ["N", 0.5, 0.5, 0.1824], ["N", 0.6667, 0.8333, 0.1824], ["N", 0.5, 0.0, 0.1824], ["N", 0.6667, 0.3333, 0.1824], ["N", 0.8333, 0.6667, 0.1824], ["N", 0.8333, 0.1667, 0.1824], ["Ga", 0.0, 0.5, 0.2248], ["Ga", 0.1667, 0.8333, 0.2248], ["Ga", 0.0, 0.0, 0.2248], ["Ga", 0.1667, 0.3333, 0.2248], ["Ga", 0.3333, 0.6667, 0.2248], ["Ga", 0.3333, 0.1667, 0.2248], ["Ga", 0.5, 0.5, 0.2248], ["Ga", 0.6667, 0.8333, 0.2248], ["Ga", 0.5, 0.0, 0.2248], ["Ga", 0.6667, 0.3333, 0.2248], ["Ga", 0.8333, 0.6667, 0.2248], ["Ga", 0.8333, 0.1667, 0.2248], ["N", 0.1667, 0.6667, 0.2386], ["N", 0.3333, 1.0, 0.2386], ["N", 0.1667, 0.1667, 0.2386], ["N", 0.3333, 0.5, 0.2386], ["N", 0.5, 0.8333, 0.2386], ["N", 0.5, 0.3333, 0.2386], ["N", 0.6667, 0.6667, 0.2386], ["N", 0.8333, 1.0, 0.2386], ["N", 0.6667, 0.1667, 0.2386], ["N", 0.8333, 0.5, 0.2386], ["N", 0.0, 0.8333, 0.2386], ["N", 1.0, 0.3333, 0.2386], ["H", 0.3333, 1.0, 0.2607], ["H", 0.1667, 0.1667, 0.2607], ["H", 0.3333, 0.5, 0.2607], ["H", 0.5, 0.8333, 0.2607], ["H", 0.6667, 0.6667, 0.2607], ["H", 0.6667, 0.1667, 0.2607], ["H", 0.8333, 0.5, 0.2607], ["H", 0.0, 0.8333, 0.2607], ["H", 1.0, 0.3333, 0.2607], ["Al", 0.6899, 0.695, 0.947], ["Al", 0.8698, 0.3155, 0.7579], ["O", 0.1649, 0.5979, 0.6966], ["O", 0.4708, 0.5155, 0.6409], ["O", 0.8044, 0.1554, 0.9608], ["O", 0.2651, 0.0106, 0.7824], ["O", 0.4425, 0.0119, 0.7424], ["O", 0.3671, 0.5507, 0.6841], ["O", 0.1041, 0.1428, 0.9042], ["O", 0.2841, 0.0937, 0.8697], ["Al", 0.641, 0.5788, 0.779], ["Al", 0.5109, 0.3386, 0.9439], ["O", 0.6835, 0.9584, 0.8571], ["Ta", 0.0372, 0.5745, 0.8933], ["O", 0.7151, 0.2067, 0.7388], ["O", 0.4876, 0.2358, 0.8067], ["Al", 0.6669, 0.9939, 0.9448], ["O", 0.7775, 0.7661, 0.9138], ["O", 0.4982, 0.0595, 0.6441], ["O", 0.6855, 0.1673, 0.9172], ["O", 0.0602, 0.696, 0.7978], ["Al", 0.4727, 0.6634, 0.6561], ["O", 0.7061, 0.3546, 0.8541], ["N", 0.1248, 0.2408, 0.8485], ["O", 0.3694, 0.727, 0.7398], ["O", 0.3668, 0.2337, 0.6466], ["O", 0.2656, 0.4151, 0.8971], ["Al", 0.5214, 0.2792, 0.6677], ["O", 0.3025, 0.3309, 0.7969], ["O", 0.0485, 0.996, 0.9587], ["O", 0.5015, 0.9629, 0.9592], ["Al", 0.4844, 0.6937, 0.8208], ["O", 0.9232, 0.7991, 0.6986], ["O", 0.8204, 0.4621, 0.9072], ["O", 0.0764, 0.9569, 0.8255], ["N", 0.1683, 0.2075, 0.6905], ["O", 0.0768, 0.472, 0.8661], ["Al", 0.5593, 0.9821, 0.837], ["O", 0.6284, 0.8077, 0.647], ["N", 0.7171, 0.6144, 0.7418], ["Ta", 0.088, 0.8746, 0.7922], ["Al", 0.8392, 0.5034, 0.6621], ["O", 0.5233, 0.2911, 0.9067], ["O", 0.847, 0.7136, 0.9644], ["O", 0.9522, 0.8682, 0.7657], ["O", 0.3361, 0.6993, 0.6438], ["Ta", 0.8223, 0.3305, 0.9376], ["O", 0.5022, 0.4005, 0.6898], ["O", 0.6577, 0.1286, 0.8146], ["Al", 0.9119, 0.7475, 0.8864], ["O", 0.9579, 0.2517, 0.6953], ["O", 0.182, 0.1571, 0.7521], ["O", 0.6773, 0.3679, 0.6472], ["Al", 0.9827, 0.1009, 0.6729], ["O", 0.0169, 0.7565, 0.9154], ["O", 0.5154, 0.4378, 0.8631], ["Ta", 0.3063, 0.824, 0.9392], ["O", 0.0007, 0.3909, 0.9172], ["Ta", 0.6741, 0.302, 0.8163], ["Al", 0.4316, 0.1133, 0.8899], ["Al", 0.6995, 0.0842, 0.8857], ["O", 0.5269, 0.1737, 0.6948], ["O", 0.7539, 0.6107, 0.8724], ["Al", 0.3167, 0.8513, 0.7308], ["O", 0.6711, 0.9387, 0.9092], ["O", 0.8817, 0.1819, 0.8807], ["N", 0.5518, 0.5153, 0.9554], ["Al", 0.5427, 0.1831, 0.7332], ["O", 0.96, 0.4594, 0.6451], ["N", 0.4973, 0.3139, 0.7489], ["Ta", 0.3504, 0.2173, 0.7775], ["Ta", 0.8345, 0.8072, 0.7326], ["O", 0.0064, 0.6746, 0.8656], ["O", 0.9025, 0.1648, 0.6451], ["O", 0.1628, 0.8251, 0.9628], ["O", 0.4473, 0.8274, 0.8213], ["O", 0.6526, 0.3196, 0.9596], ["O", 0.1353, 0.7712, 0.7345], ["Al", 0.2347, 0.7314, 0.6694], ["Al", 0.5075, 0.018, 0.6793], ["O", 0.3371, 0.2052, 0.9564], ["O", 0.9239, 0.1893, 0.7517], ["Ta", 0.7641, 0.0551, 0.7234], ["Al", 0.4061, 0.5055, 0.8747], ["Al", 0.0027, 0.3396, 0.6615], ["O", 0.1353, 0.8, 0.6507], ["O", 0.1901, 0.4119, 0.7342], ["Al", 0.1613, 0.1667, 0.9423], ["O", 0.6901, 0.5142, 0.8085], ["N", 0.1699, 0.3699, 0.645], ["Al", 0.0328, 0.5289, 0.7898], ["O", 0.5183, 0.6717, 0.89], ["O", 0.9973, 0.4906, 0.7507], ["Ta", 0.0723, 0.311, 0.886], ["O", 0.3559, 0.869, 0.6913], ["O", 0.3262, 0.6927, 0.9617], ["N", 0.6889, 0.8703, 0.7389], ["O", 0.4608, 0.5657, 0.7315], ["Al", 0.9831, 0.8142, 0.6632], ["O", 0.1239, 0.4533, 0.8015], ["O", 0.9208, 0.9019, 0.8714], ["O", 0.1292, 0.2835, 0.9602], ["Al", 0.5446, 0.4696, 0.7251], ["Al", 0.6494, 0.5683, 0.8413], ["Ta", 0.0958, 0.2263, 0.7281], ["Al", 0.3037, 0.5721, 0.718], ["Al", 0.5187, 0.7197, 0.7529], ["O", 0.6585, 0.0208, 0.6909], ["Al", 0.6614, 0.426, 0.8846], ["O", 0.8435, 0.381, 0.7919], ["O", 0.8878, 0.5294, 0.6973], ["O", 0.9939, 0.9716, 0.6492], ["Ta", 0.3094, 0.3608, 0.6677], ["Ta", 0.6934, 0.8152, 0.8809], ["O", 0.9368, 0.4593, 0.9657], ["Al", 0.0328, 0.6011, 0.7202], ["O", 0.6414, 0.7224, 0.8406], ["O", 0.358, 0.9816, 0.9158], ["N", 0.5407, 0.6583, 0.787], ["O", 0.8551, 0.6583, 0.6456], ["Al", 0.0086, 0.8248, 0.9482], ["O", 0.5393, 0.0701, 0.8683], ["O", 0.9126, 0.0196, 0.709], ["O", 0.2189, 0.6912, 0.9091], ["Al", 0.215, 0.3914, 0.8208], ["O", 0.6743, 0.8422, 0.9614], ["O", 0.3568, 0.5359, 0.8394], ["Ta", 0.1094, 0.073, 0.8634]]}, "structure_after_r2scan": {"lattice_angstrom": [[9.567, 5.524, 0.0], [-9.567, 5.524, 0.0], [0.0, 0.0, 46.221]], "sites_fractional": [["Ga", 0.995, 0.4947, 0.605], ["Ga", 0.1633, 0.8315, 0.6086], ["Ga", 0.9985, 0.0002, 0.6082], ["Ga", 0.1676, 0.3416, 0.6057], ["Ga", 0.3306, 0.6708, 0.6042], ["Ga", 0.3351, 0.1719, 0.6078], ["Ga", 0.4987, 0.5016, 0.6031], ["Ga", 0.6625, 0.8315, 0.6086], ["Ga", 0.5004, 0.0049, 0.6076], ["Ga", 0.6675, 0.3341, 0.6067], ["Ga", 0.8311, 0.6655, 0.6058], ["Ga", 0.8388, 0.1626, 0.6074], ["N", 0.1603, 0.6661, 0.5933], ["N", 0.3277, 0.0002, 0.5944], ["N", 0.1657, 0.1682, 0.5944], ["N", 0.3323, 0.5056, 0.5905], ["N", 0.5, 0.8392, 0.5927], ["N", 0.5015, 0.3333, 0.5923], ["N", 0.6686, 0.669, 0.5924], ["N", 0.8312, 0.9942, 0.5936], ["N", 0.6731, 0.1696, 0.5941], ["N", 0.8315, 0.5, 0.5923], ["N", 0.0003, 0.8347, 0.594], ["N", 0.9975, 0.3318, 0.5916], ["Ga", 0.1657, 0.6669, 0.5506], ["Ga", 0.3324, 0.9999, 0.5516], ["Ga", 0.1665, 0.1666, 0.5515], ["Ga", 0.3326, 0.5005, 0.5495], ["Ga", 0.5011, 0.8349, 0.5509], ["Ga", 0.5003, 0.3328, 0.5504], ["Ga", 0.6675, 0.668, 0.5506], ["Ga", 0.8328, 0.9988, 0.5513], ["Ga", 0.6681, 0.1671, 0.5514], ["Ga", 0.8327, 0.4998, 0.5504], ["Ga", 0.0006, 0.834, 0.5513], ["Ga", 0.9995, 0.3327, 0.5502], ["N", 0.0, 0.5, 0.537], ["N", 0.1667, 0.8333, 0.537], ["N", 0.0, 0.0, 0.537], ["N", 0.1667, 0.3333, 0.537], ["N", 0.3333, 0.6667, 0.537], ["N", 0.3333, 0.1667, 0.537], ["N", 0.5, 0.5, 0.537], ["N", 0.6667, 0.8333, 0.537], ["N", 0.5, 0.0, 0.537], ["N", 0.6667, 0.3333, 0.537], ["N", 0.8333, 0.6667, 0.537], ["N", 0.8333, 0.1667, 0.537], ["Ga", 0.0, 0.5, 0.4946], ["Ga", 0.1667, 0.8333, 0.4946], ["Ga", 0.0, 0.0, 0.4946], ["Ga", 0.1667, 0.3333, 0.4946], ["Ga", 0.3333, 0.6667, 0.4946], ["Ga", 0.3333, 0.1667, 0.4946], ["Ga", 0.5, 0.5, 0.4946], ["Ga", 0.6667, 0.8333, 0.4946], ["Ga", 0.5, 0.0, 0.4946], ["Ga", 0.6667, 0.3333, 0.4946], ["Ga", 0.8333, 0.6667, 0.4946], ["Ga", 0.8333, 0.1667, 0.4946], ["N", 0.1667, 0.6667, 0.4808], ["N", 0.3333, 1.0, 0.4808], ["N", 0.1667, 0.1667, 0.4808], ["N", 0.3333, 0.5, 0.4808], ["N", 0.5, 0.8333, 0.4808], ["N", 0.5, 0.3333, 0.4808], ["N", 0.6667, 0.6667, 0.4808], ["N", 0.8333, 1.0, 0.4808], ["N", 0.6667, 0.1667, 0.4808], ["N", 0.8333, 0.5, 0.4808], ["N", 0.0, 0.8333, 0.4808], ["N", 1.0, 0.3333, 0.4808], ["Ga", 0.1667, 0.6667, 0.4385], ["Ga", 0.3333, 1.0, 0.4385], ["Ga", 0.1667, 0.1667, 0.4385], ["Ga", 0.3333, 0.5, 0.4385], ["Ga", 0.5, 0.8333, 0.4385], ["Ga", 0.5, 0.3333, 0.4385], ["Ga", 0.6667, 0.6667, 0.4385], ["Ga", 0.8333, 1.0, 0.4385], ["Ga", 0.6667, 0.1667, 0.4385], ["Ga", 0.8333, 0.5, 0.4385], ["Ga", 0.0, 0.8333, 0.4385], ["Ga", 1.0, 0.3333, 0.4385], ["N", 0.0, 0.5, 0.4246], ["N", 0.1667, 0.8333, 0.4246], ["N", 0.0, 0.0, 0.4246], ["N", 0.1667, 0.3333, 0.4246], ["N", 0.3333, 0.6667, 0.4246], ["N", 0.3333, 0.1667, 0.4246], ["N", 0.5, 0.5, 0.4246], ["N", 0.6667, 0.8333, 0.4246], ["N", 0.5, 0.0, 0.4246], ["N", 0.6667, 0.3333, 0.4246], ["N", 0.8333, 0.6667, 0.4246], ["N", 0.8333, 0.1667, 0.4246], ["Ga", 0.0, 0.5, 0.3823], ["Ga", 0.1667, 0.8333, 0.3823], ["Ga", 0.0, 0.0, 0.3823], ["Ga", 0.1667, 0.3333, 0.3823], ["Ga", 0.3333, 0.6667, 0.3823], ["Ga", 0.3333, 0.1667, 0.3823], ["Ga", 0.5, 0.5, 0.3823], ["Ga", 0.6667, 0.8333, 0.3823], ["Ga", 0.5, 0.0, 0.3823], ["Ga", 0.6667, 0.3333, 0.3823], ["Ga", 0.8333, 0.6667, 0.3823], ["Ga", 0.8333, 0.1667, 0.3823], ["N", 0.1667, 0.6667, 0.3684], ["N", 0.3333, 1.0, 0.3684], ["N", 0.1667, 0.1667, 0.3684], ["N", 0.3333, 0.5, 0.3684], ["N", 0.5, 0.8333, 0.3684], ["N", 0.5, 0.3333, 0.3684], ["N", 0.6667, 0.6667, 0.3684], ["N", 0.8333, 1.0, 0.3684], ["N", 0.6667, 0.1667, 0.3684], ["N", 0.8333, 0.5, 0.3684], ["N", 0.0, 0.8333, 0.3684], ["N", 1.0, 0.3333, 0.3684], ["H", 0.3333, 1.0, 0.3464], ["H", 0.1667, 0.1667, 0.3464], ["H", 0.3333, 0.5, 0.3464], ["H", 0.5, 0.8333, 0.3464], ["H", 0.6667, 0.6667, 0.3464], ["H", 0.6667, 0.1667, 0.3464], ["H", 0.8333, 0.5, 0.3464], ["H", 0.0, 0.8333, 0.3464], ["H", 1.0, 0.3333, 0.3464], ["Ga", 0.9963, 0.4975, 0.0028], ["Ga", 0.1684, 0.8313, 0.0042], ["Ga", 0.0059, 0.0018, 0.9997], ["Ga", 0.165, 0.3311, 0.9979], ["Ga", 0.3351, 0.6657, 0.0004], ["Ga", 0.3336, 0.1708, 0.9984], ["Ga", 0.5045, 0.5026, 0.9955], ["Ga", 0.6674, 0.8352, 0.0016], ["Ga", 0.5022, 0.9975, 0.9998], ["Ga", 0.6673, 0.3344, 0.0005], ["Ga", 0.8314, 0.6676, 0.0034], ["Ga", 0.8379, 0.1691, 0.0009], ["N", 0.1658, 0.6632, 0.015], ["N", 0.337, 0.0036, 0.0126], ["N", 0.1692, 0.1663, 0.014], ["N", 0.3348, 0.4977, 0.0119], ["N", 0.5003, 0.8331, 0.0151], ["N", 0.4995, 0.3338, 0.013], ["N", 0.664, 0.6675, 0.0147], ["N", 0.8391, 0.0018, 0.0135], ["N", 0.6669, 0.1661, 0.0139], ["N", 0.8294, 0.5007, 0.0155], ["N", 0.0031, 0.8353, 0.0152], ["N", 0.0022, 0.3332, 0.0147], ["Ga", 0.1668, 0.6655, 0.0569], ["Ga", 0.3353, 0.0025, 0.0558], ["Ga", 0.1673, 0.167, 0.0558], ["Ga", 0.3339, 0.4989, 0.0547], ["Ga", 0.4999, 0.8332, 0.0565], ["Ga", 0.4997, 0.3341, 0.0552], ["Ga", 0.6647, 0.6658, 0.0563], ["Ga", 0.8346, 0.0003, 0.056], ["Ga", 0.6665, 0.1666, 0.056], ["Ga", 0.8322, 0.4996, 0.057], ["Ga", 0.0, 0.8342, 0.0569], ["Ga", 0.001, 0.3327, 0.0563], ["N", 0.0, 0.5, 0.07], ["N", 0.1667, 0.8333, 0.07], ["N", 0.0, 0.0, 0.07], ["N", 0.1667, 0.3333, 0.07], ["N", 0.3333, 0.6667, 0.07], ["N", 0.3333, 0.1667, 0.07], ["N", 0.5, 0.5, 0.07], ["N", 0.6667, 0.8333, 0.07], ["N", 0.5, 0.0, 0.07], ["N", 0.6667, 0.3333, 0.07], ["N", 0.8333, 0.6667, 0.07], ["N", 0.8333, 0.1667, 0.07], ["Ga", 0.0, 0.5, 0.1124], ["Ga", 0.1667, 0.8333, 0.1124], ["Ga", 0.0, 0.0, 0.1124], ["Ga", 0.1667, 0.3333, 0.1124], ["Ga", 0.3333, 0.6667, 0.1124], ["Ga", 0.3333, 0.1667, 0.1124], ["Ga", 0.5, 0.5, 0.1124], ["Ga", 0.6667, 0.8333, 0.1124], ["Ga", 0.5, 0.0, 0.1124], ["Ga", 0.6667, 0.3333, 0.1124], ["Ga", 0.8333, 0.6667, 0.1124], ["Ga", 0.8333, 0.1667, 0.1124], ["N", 0.1667, 0.6667, 0.1262], ["N", 0.3333, 1.0, 0.1262], ["N", 0.1667, 0.1667, 0.1262], ["N", 0.3333, 0.5, 0.1262], ["N", 0.5, 0.8333, 0.1262], ["N", 0.5, 0.3333, 0.1262], ["N", 0.6667, 0.6667, 0.1262], ["N", 0.8333, 1.0, 0.1262], ["N", 0.6667, 0.1667, 0.1262], ["N", 0.8333, 0.5, 0.1262], ["N", 0.0, 0.8333, 0.1262], ["N", 1.0, 0.3333, 0.1262], ["Ga", 0.1667, 0.6667, 0.1686], ["Ga", 0.3333, 1.0, 0.1686], ["Ga", 0.1667, 0.1667, 0.1686], ["Ga", 0.3333, 0.5, 0.1686], ["Ga", 0.5, 0.8333, 0.1686], ["Ga", 0.5, 0.3333, 0.1686], ["Ga", 0.6667, 0.6667, 0.1686], ["Ga", 0.8333, 1.0, 0.1686], ["Ga", 0.6667, 0.1667, 0.1686], ["Ga", 0.8333, 0.5, 0.1686], ["Ga", 0.0, 0.8333, 0.1686], ["Ga", 1.0, 0.3333, 0.1686], ["N", 0.0, 0.5, 0.1824], ["N", 0.1667, 0.8333, 0.1824], ["N", 0.0, 0.0, 0.1824], ["N", 0.1667, 0.3333, 0.1824], ["N", 0.3333, 0.6667, 0.1824], ["N", 0.3333, 0.1667, 0.1824], ["N", 0.5, 0.5, 0.1824], ["N", 0.6667, 0.8333, 0.1824], ["N", 0.5, 0.0, 0.1824], ["N", 0.6667, 0.3333, 0.1824], ["N", 0.8333, 0.6667, 0.1824], ["N", 0.8333, 0.1667, 0.1824], ["Ga", 0.0, 0.5, 0.2248], ["Ga", 0.1667, 0.8333, 0.2248], ["Ga", 0.0, 0.0, 0.2248], ["Ga", 0.1667, 0.3333, 0.2248], ["Ga", 0.3333, 0.6667, 0.2248], ["Ga", 0.3333, 0.1667, 0.2248], ["Ga", 0.5, 0.5, 0.2248], ["Ga", 0.6667, 0.8333, 0.2248], ["Ga", 0.5, 0.0, 0.2248], ["Ga", 0.6667, 0.3333, 0.2248], ["Ga", 0.8333, 0.6667, 0.2248], ["Ga", 0.8333, 0.1667, 0.2248], ["N", 0.1667, 0.6667, 0.2386], ["N", 0.3333, 1.0, 0.2386], ["N", 0.1667, 0.1667, 0.2386], ["N", 0.3333, 0.5, 0.2386], ["N", 0.5, 0.8333, 0.2386], ["N", 0.5, 0.3333, 0.2386], ["N", 0.6667, 0.6667, 0.2386], ["N", 0.8333, 1.0, 0.2386], ["N", 0.6667, 0.1667, 0.2386], ["N", 0.8333, 0.5, 0.2386], ["N", 0.0, 0.8333, 0.2386], ["N", 1.0, 0.3333, 0.2386], ["H", 0.3333, 1.0, 0.2607], ["H", 0.1667, 0.1667, 0.2607], ["H", 0.3333, 0.5, 0.2607], ["H", 0.5, 0.8333, 0.2607], ["H", 0.6667, 0.6667, 0.2607], ["H", 0.6667, 0.1667, 0.2607], ["H", 0.8333, 0.5, 0.2607], ["H", 0.0, 0.8333, 0.2607], ["H", 1.0, 0.3333, 0.2607], ["Al", 0.6868, 0.6945, 0.9472], ["Al", 0.8688, 0.3138, 0.7582], ["O", 0.166, 0.6003, 0.6967], ["O", 0.4709, 0.5164, 0.641], ["O", 0.804, 0.1548, 0.9614], ["O", 0.2602, 0.0089, 0.7836], ["O", 0.4342, 0.0159, 0.743], ["O", 0.3662, 0.552, 0.684], ["O", 0.1013, 0.1396, 0.9048], ["O", 0.2805, 0.09, 0.8703], ["Al", 0.6414, 0.5805, 0.7799], ["Al", 0.5092, 0.3378, 0.944], ["O", 0.6823, 0.9565, 0.8573], ["Ta", 0.0333, 0.5718, 0.8932], ["O", 0.7128, 0.2037, 0.7395], ["O", 0.486, 0.2328, 0.807], ["Al", 0.6638, 0.9971, 0.9443], ["O", 0.7734, 0.7618, 0.9139], ["O", 0.498, 0.0595, 0.6442], ["O", 0.6814, 0.1571, 0.9187], ["O", 0.0595, 0.6923, 0.7985], ["Al", 0.4733, 0.664, 0.6564], ["O", 0.7021, 0.349, 0.8544], ["N", 0.1229, 0.2378, 0.8491], ["O", 0.3723, 0.7316, 0.7397], ["O", 0.367, 0.2355, 0.6469], ["O", 0.2625, 0.4113, 0.8984], ["Al", 0.5218, 0.2829, 0.6682], ["O", 0.2998, 0.3252, 0.7975], ["O", 0.0485, 0.9953, 0.9592], ["O", 0.4979, 0.9615, 0.9596], ["Al", 0.4795, 0.6892, 0.8211], ["O", 0.9246, 0.7989, 0.699], ["O", 0.8163, 0.4575, 0.9073], ["O", 0.0715, 0.9519, 0.8268], ["N", 0.1685, 0.2071, 0.6905], ["O", 0.0755, 0.4692, 0.8665], ["Al", 0.5563, 0.9787, 0.8375], ["O", 0.6304, 0.8072, 0.6472], ["N", 0.7167, 0.6158, 0.7426], ["Ta", 0.0847, 0.8705, 0.7935], ["Al", 0.8391, 0.5042, 0.6624], ["O", 0.5214, 0.2863, 0.9071], ["O", 0.8448, 0.714, 0.9647], ["O", 0.9491, 0.8663, 0.767], ["O", 0.3384, 0.7034, 0.6442], ["Ta", 0.8195, 0.3272, 0.938], ["O", 0.5027, 0.4035, 0.6901], ["O", 0.6547, 0.1251, 0.8151], ["Al", 0.9071, 0.7431, 0.8868], ["O", 0.9579, 0.252, 0.6952], ["O", 0.1829, 0.158, 0.7517], ["O", 0.6768, 0.3701, 0.6474], ["Al", 0.9822, 0.1022, 0.6731], ["O", 0.0122, 0.7525, 0.9159], ["O", 0.5111, 0.4331, 0.8638], ["Ta", 0.3027, 0.8206, 0.9392], ["O", 0.9982, 0.3902, 0.9176], ["Ta", 0.6728, 0.2994, 0.8164], ["Al", 0.428, 0.1097, 0.8903], ["Al", 0.6972, 0.079, 0.8861], ["O", 0.529, 0.1769, 0.6949], ["O", 0.75, 0.6056, 0.8726], ["Al", 0.3148, 0.8533, 0.7311], ["O", 0.6648, 0.9317, 0.9094], ["O", 0.8799, 0.1775, 0.8824], ["N", 0.5506, 0.5141, 0.9557], ["Al", 0.5421, 0.1847, 0.7334], ["O", 0.9585, 0.4593, 0.6452], ["N", 0.4976, 0.3152, 0.7491], ["Ta", 0.3497, 0.2147, 0.7776], ["Ta", 0.8366, 0.8066, 0.7333], ["O", 0.0018, 0.6722, 0.8658], ["O", 0.8999, 0.1644, 0.6453], ["O", 0.1597, 0.8224, 0.963], ["O", 0.4426, 0.8224, 0.8229], ["O", 0.6503, 0.3175, 0.9599], ["O", 0.1335, 0.7692, 0.7348], ["Al", 0.2356, 0.7342, 0.6698], ["Al", 0.5067, 0.0202, 0.6795], ["O", 0.3359, 0.2047, 0.9568], ["O", 0.9242, 0.1892, 0.7516], ["Ta", 0.764, 0.0539, 0.7236], ["Al", 0.4013, 0.5003, 0.8754], ["Al", 0.0012, 0.3394, 0.6615], ["O", 0.1349, 0.8007, 0.6509], ["O", 0.1919, 0.4134, 0.7337], ["Al", 0.1603, 0.1658, 0.9425], ["O", 0.6879, 0.5126, 0.8091], ["N", 0.169, 0.3712, 0.6454], ["Al", 0.032, 0.526, 0.7901], ["O", 0.5136, 0.6661, 0.8908], ["O", 0.9964, 0.4888, 0.751], ["Ta", 0.0704, 0.3092, 0.8865], ["O", 0.3539, 0.8729, 0.6916], ["O", 0.323, 0.6908, 0.962], ["N", 0.6926, 0.8715, 0.7397], ["O", 0.4626, 0.5698, 0.7312], ["Al", 0.9831, 0.8157, 0.6637], ["O", 0.1216, 0.4484, 0.8019], ["O", 0.9168, 0.8984, 0.8722], ["O", 0.1273, 0.2812, 0.9606], ["Al", 0.5449, 0.4716, 0.7257], ["Al", 0.6439, 0.5636, 0.8418], ["Ta", 0.0962, 0.2275, 0.7282], ["Al", 0.306, 0.5751, 0.7181], ["Al", 0.5204, 0.7216, 0.7532], ["O", 0.6528, 0.0163, 0.6918], ["Al", 0.6575, 0.4212, 0.8847], ["O", 0.8432, 0.3784, 0.7922], ["O", 0.8863, 0.5257, 0.6977], ["O", 0.994, 0.973, 0.6495], ["Ta", 0.3076, 0.3609, 0.6682], ["Ta", 0.6882, 0.8098, 0.881], ["O", 0.9337, 0.455, 0.9659], ["Al", 0.0324, 0.5995, 0.7205], ["O", 0.6361, 0.7178, 0.8412], ["O", 0.3537, 0.9791, 0.9164], ["N", 0.538, 0.6566, 0.7873], ["O", 0.856, 0.6594, 0.6459], ["Al", 0.0062, 0.8241, 0.9483], ["O", 0.5367, 0.0663, 0.8691], ["O", 0.913, 0.0204, 0.7091], ["O", 0.2143, 0.6873, 0.9093], ["Al", 0.2128, 0.3865, 0.8212], ["O", 0.6721, 0.8424, 0.9615], ["O", 0.3538, 0.5311, 0.8399], ["Ta", 0.1057, 0.0692, 0.8641]]}, "definitions": "The barrier for holes is the channel's valence edge less the insulator's, and that for electrons is the insulator's conduction edge less the channel's. By our own rule, the glass's valence edge passes over one filled level for every 20 anions, which in oxides usually puts it 0.2 to 0.7 eV under the highest, and with nitrogen can put it further. Its conduction edge passes over up to as many empty levels that are spread over fewer than ten atoms.", "run_times": ["r²SCAN and HSE06 on the channel's crystal (4 atoms): 11 s on 16 vCPUs (Intel Xeon).", "melt, quench and vibrations of the glass with PET-MAD, 6 runs (117 atoms): 2,170 to 2,951 s each on 4 vCPUs (AMD EPYC).", "r²SCAN relaxation of the glass in the DFT code, 6 runs (117 atoms): 241 to 539 s each on 16 vCPUs (AMD EPYC, Intel Xeon).", "levels of the glass in the DFT code, once with HSE06 and twice with dielectric-dependent PBE0, 6 runs (117 atoms): 189 to 455 s each on 16 vCPUs (AMD EPYC).", "melt and quench of the insulator on the channel with PET-MAD, 10 runs (296 atoms): 775 to 1,943 s each on 16 vCPUs (AMD EPYC, Intel Xeon).", "r²SCAN relaxation of the stack in the DFT code, 10 runs (386 atoms): 310 to 658 s each on 16 vCPUs (AMD EPYC, Intel Xeon)."]}